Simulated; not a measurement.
{"formula": "ThPaV2O8", "space_group": "I-4", "property": "refractive index and optical absorption", "method": {"name": "r²SCAN+U by independent particles, moved to HSE06's gap, without excitons, local fields, phonons or spin–orbit coupling", "program": "dft", "known_error": "We have no test on magnets, and in our tests on 54 other crystals with direct gaps over 1.2 eV, it missed the refractive index measured below the gap by 3% on average."}, "notes": ["HSE06 can hold up moments and open a false gap in a compound that is really a metal, as many with one d electron or a mixed valence are.", "The onsets share the error of HSE06's gap. In our tests on seven magnetic oxides of Ti or V, HSE06's gap was 0.9 to 2.2 eV wider than the measured one.", "Coordinates of k are in the reciprocal axes of the conventional cell.", "The remaining notes are on the crystal's structure and ground state.", "Few compounds of Pa have been made, so a missing competing phase is likelier than usual.", "In our tests on oxides, the gap in r²SCAN with a U missed measured ones by 0.5 eV on average, and was about as often too wide as too narrow.", "r²SCAN+U can choose the wrong magnetic order, or give one to a crystal that really has none."], "caution": "Some of these results are doubtful; see the notes after them.", "structure": {"cell": {"a": 5.19, "c": 11.202}, "sites": [["Th", "2a", 0, 0, 0], ["Pa", "2c", 0, 0.5, 0.25], ["V", "2b", 0, 0, 0.5], ["V", "2d", 0, 0.5, 0.75], ["O", "8g", 0.1641, 0.2502, 0.417], ["O", "8g", 0.1821, 0.7737, 0.829]], "relaxed_in": "r²SCAN+U (U = 1 eV on V)", "starting_structure": "a calculated one from the Alexandria database"}, "values": {"refractive_index_at_long_wavelengths": 2.28, "electronic_permittivity": 5.18, "refractive_index_at_589_nm": 2.47, "refractive_index_at_589_nm_by_polarisation": {"across c": 2.46, "along c": 2.49}, "birefringence_at_long_wavelengths": 0.038, "birefringence_at_589_nm": 0.036, "abbe_number": null, "onset_of_direct_absorption_at_1_per_μm_eV": 2.31, "onset_above_band_gap_eV": 0.17, "onset_of_direct_absorption_at_10_per_μm_eV": 2.8, "direct_absorption_at_589_nm_per_μm": 0, "efficiency_of_an_ideal_solar_cell_0.5_μm_thick_by_direct_absorption_percent": 14.6}, "ground_state": {"method": "r²SCAN+U", "program": "dft", "energy_above_hull_meV_per_atom": 72, "magnetic_order": "ferromagnetic"}, "notes_on_the_results": {"notes": ["Every transition is moved up by 1.42 eV, which makes the least direct gap 2.31 eV, as in HSE06. The band gap in HSE06 is 2.14 eV, and without phonons nothing is absorbed between the two.", "The transition across r²SCAN+U's least direct gap, at a point near k = (0.29, 0.14, 0), is forbidden or nearly so: its Kane energy 2|p|²/m is under 0.01 eV. No transition at that point up to 3.0 eV higher has a mean Kane energy of 1 eV.", "Up to 9 eV, the mean ε₂, smoothed by 0.1 eV, has peaks of 1.1 at 2.4 eV, 2.4 at 3.1 eV and 5.9 at 8.5 eV.", "The mean index rises by 0.0428 from 656 to 486 nm, for an Abbe number of 34.4, which doesn't count, since the crystal absorbs at or near those wavelengths.", "Sunlight (AM1.5G) offers 11.7 mA/cm² above the band gap of 2.14 eV, of which a film 500 nm thick on a mirror, with no reflection at its front, absorbs 8.7 by direct transitions. With only the radiative loss of a perfect absorber with that gap, a film's efficiency would be 14.6%. That is as uncertain as the absorption near the edge.", "The shift exceeds the gap that it corrects, so the strength of the absorption near the edge is uncertain. Where that absorption is strong, the index is uncertain too, even at long wavelengths. In a magnet one shift for all transitions is crude, and those within an ion's own shell, which colour many such crystals, are missing. If p, d or f levels of Pa form a band edge, spin–orbit coupling mixes them, which can brighten a weak or forbidden transition, though not one that parity forbids. r²SCAN+U misplaces the f levels of Pa, so the transitions from or to them are unreliable."]}, "run_times": {"this_property": ["HSE06 single point with band energies (12 atoms, 4×4×4 k-mesh, bands at 3 k-points, spin-polarised): 1.9 min on 16 vCPUs (Intel Xeon).", "r²SCAN+U single point with independent-particle optics, 2 runs (12 atoms, 256 k-points, spin-polarised): 3.6 min (1 k-point for the optics, 50 empty bands) and 23 min (69 empty bands, k·p interpolation between the k-points) on 4 vCPUs (Intel Xeon).", "Together these used 2.3 vCPU-hours."]}}